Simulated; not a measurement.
{"formula": "Ba2TiSnO6", "space_group": "Fm-3m", "property": "point defect", "of": {"defect": "Sn on Ba's site"}, "method": {"name": "HSE06 supercell at one k-point, with the atoms held where r²SCAN left them after a search in PBEsol, and corrected for its size", "program": "VASP 6.6.1, with our DFT code for the band gap and the permittivities, and pydefect 0.10.1 for the correction"}, "notes": ["Only the nearest neighbours are listed, so longer bonds may be left out.", "In such a compound of Ti, HSE06's gap may be too wide as well as too narrow, and the levels' depths err with it.", "The remaining notes are on the crystal's structure and ground state.", "In a wide-gap oxide of Ti, V, Nb, Ta, Mo or W, the gap in r²SCAN is typically 0 to 15% below the measured edge of absorption, by our tests."], "caution": "Some of these results are doubtful; see the notes after them.", "values": {"host_band_gap_eV": 4.48, "stable_charges": null, "transition_levels": [{"charges": "+2/0", "above_valence_band_eV": 1.58, "below_conduction_band_eV": 2.9}, {"charges": "0/-1", "above_valence_band_eV": null, "below_conduction_band_eV": null}, {"charges": "-1/-2", "above_valence_band_eV": null, "below_conduction_band_eV": null}]}, "structure": {"cell": {"a": 8.124}, "sites": [["Ba", "8c", 0.25, 0.25, 0.25], ["Ti", "4a", 0, 0, 0], ["Sn", "4b", 0.5, 0.5, 0.5], ["O", "24e", 0.2441, 0, 0]], "relaxed_in": "r²SCAN", "starting_structure": "a calculated one from the Alexandria database"}, "ground_state": {"method": "r²SCAN", "program": "our DFT code", "energy_above_hull_meV_per_atom": 0, "magnetic_order": "none"}, "notes_on_the_results": {"notes": ["Charges from +2 to −2 were calculated, in a supercell of 60 atoms whose images lie 9.9 Å apart. There, at one mean-value k-point, away from Γ, VASP relaxed 20 defect structures with PBEsol, and then, with r²SCAN, the best at each charge that the defect held. A relaxation stops, often at its first step in the second functional, once it is predicted to gain under 4 meV more in the first or 8 meV in the second, and that gain is counted. One that runs out of steps may have up to 50 meV left. The size correction (after Kumagai and Oba) uses a static permittivity of 30.", "VASP then ran HSE06 on five of the defect's structures and on the perfect cell, with the atoms held. Those are the states that were stable in r²SCAN or might become so, and the hybrid hasn't tested any other charge. The valence-band top is the perfect cell's highest level, moved by r²SCAN's step from its k-point to the true top, and the gap of 4.5 eV is HSE06's by our DFT code. These values leave out spin–orbit coupling, which hardly changes the ground state's gap.", "The study in r²SCAN has these doubts. At a charge of −1, but for the move of the conduction-band bottom to HSE06's, electrons are bound hardly more deeply than in the perfect crystal, if at all, and may lie on the host. So that charge isn't counted. Whether a charge more negative than 0 is stable isn't known, since that turns on an energy that this method can't give. The hybrid ran only on its structures, so a level beside a charge of −1 isn't settled here either.", "As the Fermi level rises through the gap, the defect's charge seems to go from +2 to 0, then −1, then −2. (+2/0) lies 1.58 eV above the valence-band top and 2.90 eV below the conduction-band bottom. It takes more than one electron at once (negative U), and there the charge +1 lies 0.19 eV higher. (0/−1) isn't settled, and came out 3.90 eV above the valence-band top and 0.58 eV below the conduction-band bottom. (−1/−2) isn't settled, and came out 4.46 eV above the valence-band top and 0.03 eV below the conduction-band bottom.", "Counting from the valence-band top, the study from r²SCAN's energies, in the same gap, has (+2/0) at 1.57 eV; (0/−1) at 4.21 eV; (−1/−2) at 4.34 eV. Not all of that study's levels are settled.", "At a charge of +2, it has 6 O at 2.09 to 2.30 Å, where Ba had 12 O at 2.87 Å (of which 6 O are now 3.32 to 3.68 Å away), and lies 0.9 Å off the site. At a charge of 0, it has 9 O at 2.30 to 3.00 Å, where Ba had 12 O at 2.87 Å (of which 3 O are now 3.39 Å away), and lies 0.5 Å off the site. At a charge of −1, with one unpaired electron and 95% of the atoms' spin on one Ti, it has 9 O at 2.26 to 3.01 Å, where Ba had 12 O at 2.87 Å (of which 3 O are now 3.43 Å away), and lies 0.6 Å off the site. At a charge of −2, it has 9 O at 2.24 to 3.02 Å, where Ba had 12 O at 2.87 Å (of which 3 O are now 3.51 to 3.54 Å away), and lies 0.6 Å off the site.", "At a charge of −2, HSE06 leaves a force of 0.8 eV/Å, net of any in the perfect cell, on an atom, so that state might gain up to some tenths of an eV by relaxing.", "That near the conduction-band bottom, and at so high a charge, (−1/−2) may not lie in the gap at all, given the error of the correction for the cell's size."], "on_the_method": {"known_error": "This sort of defect wasn't checked systematically, but donors' levels deeper than 0.1 eV were 0.3 eV from measured ones on average, and anion vacancies' 0.5 eV."}}, "run_times": {"this_property": ["Our DFT code, HSE06 single point (10 atoms, 4×4×4 k-mesh): 8 s on 16 vCPUs (AMD EPYC).", "Our DFT code, r²SCAN single point with band energies (10 atoms, 5×5×5 k-mesh, bands at 4 k-points): 8 s on 4 vCPUs (Intel Xeon).", "Our DFT code, r²SCAN DFPT Γ-point phonons, permittivity and Born charges with their ground state (10 atoms, 4×4×4 k-mesh, further k-points of its own for the field's response): 24 s on 4 vCPUs (AMD EPYC).", "pydefect, finite-size charge corrections, 23 runs: 1 to 2 s each on 4 vCPUs (AMD EPYC), summing to 32 s.", "Its runs, timed or not, include those on the perfect crystal, and the semilocal search for the defect's structures."]}}